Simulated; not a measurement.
{"formula": "Li5BiO5", "space_group": "C2/m", "property": "dielectric response", "method": {"name": "r²SCAN perturbation theory, at 0 K", "program": "dft", "known_error": "In our tests of r²SCAN on salts of Pb or Bi, without spin–orbit coupling, the static permittivity was typically 17% from the measured one and up to 68% (12 crystals), and no electronic permittivity under 10 was compared with a measurement."}, "notes": ["The indices and the reflectance, at normal incidence, hold well below the gap and above the vibrations, and the polarisability is by Clausius and Mossotti's relation. A single permittivity is a mean over directions, and the single index and the reflectance follow from the mean electronic permittivity. The principal indices are listed lowest first, and the birefringence is their spread.", "Tensors have x along a and y in the plane of a and b, and a Born tensor is that of the atom at its site's listed position, with a row for each direction of the field. An element's sites are numbered in the structure's order.", "The listed frequencies are harmonic, at Γ and transverse, with each degenerate set given once. Stability away from Γ wasn't calculated.", "The remaining notes are on the crystal's structure and ground state.", "The gap in r²SCAN is typically 20 to 30% too narrow, by our tests."], "structure": {"cell": {"a": 9.83, "b": 4.196, "c": 5.944, "beta": 109.45}, "sites": [["Li", "2a", 0, 0, 0], ["Li", "4i", 0.2878, 0, 0.1564], ["Li", "4i", 0.3111, 0, 0.64], ["Bi", "2c", 0, 0, 0.5], ["O", "2d", 0, 0.5, 0.5], ["O", "4i", 0.1492, 0, 0.3212], ["O", "4i", 0.1642, 0, 0.8259]], "relaxed_in": "r²SCAN", "starting_structure": "a calculated one from the Materials Project"}, "values": {"static_permittivity": 17.5, "electronic_permittivity": 3.56, "ionic_permittivity": 13.9, "refractive_index": 1.89, "principal_refractive_indices": [1.851, 1.866, 1.943], "birefringence": 0.091, "reflectance_below_the_gap": 0.094, "electronic_polarisability_Å3_per_formula_unit": 12.7, "static_permittivity_tensor": [[22.5, 0, 1.1], [0, 18.1, 0], [1.1, 0, 11.9]], "electronic_permittivity_tensor": [[3.46, 0, 0.03], [0, 3.77, 0], [0.03, 0, 3.45]], "born_charges_e": [{"site": "Li1", "mean": 1.02, "tensor": [[0.96, 0, -0.23], [0, 0.67, 0], [-0.15, 0, 1.43]]}, {"site": "Li2", "mean": 1.14, "tensor": [[1.08, 0, 0.05], [0, 1.01, 0], [0.06, 0, 1.32]]}, {"site": "Li3", "mean": 0.99, "tensor": [[1.18, 0, 0.03], [0, 1.09, 0], [-0.04, 0, 0.7]]}, {"site": "Bi", "mean": 4.46, "tensor": [[4.09, 0, 0.21], [0, 5.69, 0], [0.11, 0, 3.6]]}, {"site": "O1", "mean": -2.23, "tensor": [[-1.51, 0, -0.14], [0, -4.08, 0], [-0.07, 0, -1.09]]}, {"site": "O2", "mean": -1.83, "tensor": [[-2.25, 0, 0.29], [0, -1.61, 0], [0.33, 0, -1.63]]}, {"site": "O3", "mean": -1.92, "tensor": [[-1.78, 0, -0.29], [0, -1.63, 0], [-0.29, 0, -2.36]]}], "infrared_active_frequencies_cm-1": [117, 137, 176, 186, 224, 235, 256, 264, 306, 321, 335, 435, 443, 464, 520, 568, 603, 638], "permittivity_that_each_adds": [2.22, 2.06, 2.41, 1.52, 1.23, 1.02, 0.3, 0.24, 0.54, 0.54, 0.17, 0.4, 0.02, 0.14, 0.15, 0.43, 0.23, 0.3], "other_optical_frequencies_cm-1": [203, 256, 279, 312, 321, 381, 398, 411, 427, 477, 538, 647], "highest_polar_longitudinal_frequency_cm-1": 751}, "ground_state": {"method": "r²SCAN", "program": "dft", "energy_above_hull_meV_per_atom": 0, "magnetic_order": "none"}, "notes_on_the_results": {"notes": ["Of the 13.9 that the ions add to the mean permittivity, 2.41 comes from the vibration at 176 cm⁻¹ (kinetic energy 49% O and 44% Li), 2.22 from that at 117 cm⁻¹ (67% O and 33% Li) and 2.06 from that at 137 cm⁻¹ (73% O and 20% Li). The polar vibrations' mean frequency, weighted by what each adds and taken over inverse squares, is 173 cm⁻¹.", "The lowest optical vibration's kinetic energy is 67% O and 33% Li, and the highest one's 96% O.", "The structure's symmetry forbids piezoelectricity.", "The remaining notes are on the crystal's structure and ground state.", "The crystal's relaxation began in space group Cm with 11 atoms in the primitive cell, and ended within 0.03 Å of the higher symmetry of space group C2/m."]}, "run_times": {"this_property": ["r²SCAN DFPT Γ-point phonons, permittivity and Born charges with their ground state (11 atoms, 135 k-points, further k-points of its own for the field's response): 23 s on 16 vCPUs (AMD EPYC)."]}}